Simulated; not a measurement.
{"formula": "OsTe2", "space_group": "Pa-3", "property": "the paramagnet's gap, local moments and mass enhancement, from its d electrons' repulsion", "method": {"name": "DFT+DMFT, starting from the crystal as relaxed in r²SCAN", "program": "w2dynamics 1.1.5; Quantum ESPRESSO 7.5; TRIQS 4.0.2", "settings": {"double_counting": "fixed", "bands": "pbesol", "kelvin": 600, "anion_u": true}, "run_in": "PBEsol+DMFT at 600 K with a fixed double counting", "by_quantity": ["band gap: PBEsol+DMFT at 600 K with a fixed double counting, paramagnetic"], "in_general": "Dynamical mean-field theory solves open d shells' density–density repulsion by quantum Monte Carlo, without magnetic order, spin–orbit coupling or correlations between atoms. It starts from DFT, with a fixed U lowering anions' p levels. U is from linear response (±0.5 eV), and J 70% of the atom's. Gaps are mostly within 1 eV of measurement (Fe₂O₃'s is nearly doubled), γ within about threefold. Some Mott insulators stay metallic. This calculation starts from PBEsol's bands. In our tests its gaps on r²SCAN's and PBEsol's bands differed by up to about 0.8 eV, either way. On r²SCAN's its γ was lower in 9 of 10 metals, typically by 15%, and so further below measurement in 8. On r²SCAN's bands over a third of the high-spin oxides of Mn, Fe and Co didn't settle, and so got no values. On PBEsol's, the fluoride MnF₂'s gap is 2 to 4 eV too narrow. Quantum ESPRESSO gives the bands and U. TRIQS gives the orbitals and lattice sums, and w2dynamics the Monte Carlo, which TRIQS repeats. Our own scripts run the loop, fit the self-energy, and derive gaps, masses and γ.", "caveats": ["Hund's coupling, the double counting and the use of a U on anions were chosen here to suit measured gaps, masses and heat capacities, perhaps including this crystal's."]}, "caution": "Some of these results are doubtful; see the notes after them.", "values": {"paramagnet's_state_by_DMFT_(insulator_semimetal_bad_metal_damped_metal_or_Fermi_liquid)": "semimetal", "paramagnet's_gap_by_DMFT_in_eV": 0, "magnetic_ions'_share_of_the_states_at_the_poorer_edge_of_the_gap_by_DMFT_taken_as_0_if_there_is_no_gap_or_a_wide_band_sets_it_in_%": 0, "mass_enhancement_by_DMFT": null, "electronic_heat_capacity_coefficient_γ_by_DMFT_per_formula_unit_in_mJ/(mol_K²)": null, "paramagnet's_largest_lasting_local_moment_along_one_axis_by_DMFT_in_μB": 0.0, "largest_instantaneous_local_moment_along_one_axis_by_DMFT_in_μB": 1.36}, "structure": {"cell": {"a": 6.441}, "sites": [["Os", "4a", 0, 0, 0], ["Te", "8c", 0.3729, 0.3729, 0.3729]], "relaxed_in": "r²SCAN", "starting_structure": "a measured one from the Crystallography Open Database"}, "notes_on_the_results": {"notes": ["DFT+DMFT of the paramagnet at 600 K, by w2dynamics and TRIQS on Quantum ESPRESSO's PBEsol bands without spin. The p levels are lowered by a fixed U, from linear response in other compounds: 2 eV on Te. The d shells have U from linear response and J at 70% of the free atom's: 3.8 and 0.57 eV for Os. Spin–orbit coupling is left out, though in Os it can decide the state. The double counting is fixed at the bands' own d counts, which holds the shells near those, in place of the density's feedback.", "The paramagnet has no gap. Within a few kT of the Fermi level it has 0.08 states per eV per atom, against 0.12 in the bands. That is a semimetal, or a gap too narrow to survive at 600 K, so no mass is given. A gap under 0.2 eV counts as none here.", "Os's d shell holds 7.50 electrons with its share of the bonds (7.45 in the bands), and that number fluctuates by ±0.96. Electrons in each orbital: eg 1.10 × 2; t₂g 1.74 × 2; t₂g 1.81.", "Os's moment is 1.36 μB at any instant, as a root mean square along one axis, and 0.03 μB of that lasts rather than being screened. Independent electrons with these occupations would have 1.27 μB at any instant. Its d states peak at about −0.8 and +1.6 eV from the Fermi level. Peaks that lie over 1 eV away are rough, and may merge. A broad band may give none, though it holds many states. A lasting moment is the square root of the spin's correlation over an imaginary time of ħ/2kT. In a Fermi liquid it shrinks on cooling, and under about 0.15 μB it can't be told from zero."], "on_the_method": {"caveats": ["The paramagnet has no gap. Within a few kT of the Fermi level it has 0.08 states per eV per atom, against 0.12 in the bands. That is a semimetal, or a gap too narrow to survive at 600 K, so no mass is given."]}}, "run_times": {"this_calculation": ["Quantum ESPRESSO, DFPT@PBEsol linear-response Hubbard U with its ground state (12 atoms, 1 perturbed atom, coarse k- and q-meshes): 70 s on 16 vCPUs (AMD EPYC)."]}}